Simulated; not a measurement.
{"formula": "Ti4Ta2Nb2W", "space_group": "P-1", "property": "orbital make-up of the electronic states", "method": {"name": "r²SCAN, with Löwdin's projections of the states", "program": "our DFT code", "known_error": "In our tests on 61 crystals, our DFT code and VASP agreed within 0.05 eV on a centre and 1 point on a share nine times in ten, but another choice of orbitals often changes a share by 10 to 60% of itself, and typically moves a centre by 0.1 eV, or by 0.3 for an early metal's d and 0.7 for a metal's p."}, "notes": ["Our DFT code projects the states on free atoms' orbitals, made orthogonal by Löwdin's method, and our own script averages over energy, so counts and shares are approximate.", "A shell's centre is the mean energy of the middle 80% of its filled states, over all its element's atoms, and its marks are the means around their 10% and 90% points. Its count includes its share of the bonds, so a formally empty shell has one too.", "Energies are from the Fermi level, and states are counted down to −17 eV. A shell may have gaps between its marks, so its centre is a mean and needn't be a level. Weight in a distant band can pull a mark far out, and the centre too.", "Densities of states are of both spins, and are converged to about 5%, except beside narrow peaks and in dips. Those at the Fermi level are averaged over about 0.1 eV, so beside a steep edge they take in its tail.", "The rest of the states lies in shells that aren't named, such as most elements' outer s, or in no orbital, as between the atoms. Most metals' empty p shells aren't projected on, so their neighbours' counts and shares take in part of that weight.", "These states are calculated without spin–orbit coupling, which would split Ta 5d and W 5d."], "values": {"filled_shells": {"Ti 3d": {"electrons_per_atom": 2.8, "centre_eV": -1.28, "lower_mark_eV": -3.0, "upper_mark_eV": -0.2}, "Ta 5d": {"electrons_per_atom": 4.1, "centre_eV": -1.77, "lower_mark_eV": -3.4, "upper_mark_eV": -0.4}, "Nb 4d": {"electrons_per_atom": 4.5, "centre_eV": -1.6, "lower_mark_eV": -3.3, "upper_mark_eV": -0.3}, "W 5d": {"electrons_per_atom": 5.2, "centre_eV": -1.83, "lower_mark_eV": -3.4, "upper_mark_eV": -0.6}}, "states_at_the_fermi_level_per_eV_per_atom": 1.36, "mean_states_per_eV_per_atom_in_ranges_from_the_fermi_level": {"−1.5 to 0 eV": 1.5, "−0.3 to 0 eV": 1.35, "0 to 0.3 eV": 1.27, "0 to 1.5 eV": 0.84}, "shares_at_the_fermi_level_percent": {"Ti 3d": 45, "Nb 4d": 20, "Ta 5d": 15, "W 5d": 4, "the rest": 16}, "states_at_the_fermi_level_per_eV_per_atom_of_its_element": {"Ti 3d": 1.37, "Ta 5d": 0.94, "Nb 4d": 1.21, "W 5d": 0.52}}, "structure": {"cell": {"a": 5.401, "b": 5.414, "c": 5.395, "alpha": 95.24, "beta": 94.46, "gamma": 94.45}, "sites": [["Ti", "2i", 0.2212, 0.8942, 0.5831], ["Ti", "2i", 0.422, 0.7748, 0.1019], ["Ta", "2i", 0.1023, 0.4241, 0.7746], ["Nb", "2i", 0.3281, 0.327, 0.3312], ["W", "1a", 0, 0, 0]], "relaxed_in": "r²SCAN", "starting_structure": "a calculated one from the Alexandria database"}, "ground_state": {"method": "r²SCAN", "program": "our DFT code", "energy_above_hull_meV_per_atom": 54, "magnetic_order": "none"}, "notes_on_the_results": {"notes": ["Within 1.5 eV of the Fermi level the density of states, per eV and atom and averaged over about 0.1 eV, is highest (1.73) at −1.25 eV. It stays above half of that from −1.63 to +0.78 eV, which reaches beyond those 1.5 eV. Within 1.5 eV of the Fermi level it is lowest (0.43) at +1.15 eV."]}, "run_times": {"this_property": ["Our DFT code, r²SCAN single point with density of states (9 atoms, 7×7×7 k-mesh, 12×12×12 k-mesh for the density of states): 53 s on 16 vCPUs (AMD EPYC)."]}}